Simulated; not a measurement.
{"step": "Al(CH3)I* → Al(CH3)* + I*", "face": "Mo(110)", "about": "Part of a network of reactions for the thermal atomic layer deposition of Mo on itself. The slab was cut from the crystal at rev-vdW-DF2's lattice (a = 3.149 Å), and is 6.7 Å thick, with its lowest 50% of atoms held. In rev-vdW-DF2's tests of this slab with Cl, CO and an adatom, a finer k-mesh than the energies' moved an energy of adsorption by up to 0.03 eV (1.5%), a wider cell (where the site was the same) by 0.02 eV (0.8%), and more held layers by 0.02 eV (0.9%), where the percentages are of those energies' mean size. ", "method": "Plane-wave PAW DFT in our DFT code. rev-vdW-DF2 made the structures and vibrations, from starts that learned potentials proposed, and r²SCAN+rVV10, optB88-vdW and RPBE are single points on those structures. optB88-vdW is close kin to rev-vdW-DF2, so their agreement shows little, and RPBE has no dispersion, so it binds large fragments too weakly. A star marks what is adsorbed. Each fragment is alone in its cell on a clean face, where a film that grows is crowded and rough. Energies are electronic, with no zero-point energy unless they say so. The slab is Mo64, with its lowest 32 atoms held, in a cell of 1.12 nm² by 25 Å, with a dipole correction. Its k-mesh is 2×2 shifted for structures and 3×3 for energies, which are extrapolated from a Gaussian smearing of 0.2 eV. Each energy had a search for lower electronic states. rev-vdW-DF2's also tested for a magnet, and the other methods have spin only where it found one. Wavenumbers are with the slab held still, so by the reduced mass the stretch of a bond to one of its atoms is too low, by up to about half where that atom is much the lighter. Reactants and products are each at their lowest found, and apart, from runs that aren't among those timed here. Atoms count as bonded within 1.22 times the sum of their covalent radii plus 0.1 Å, and hollows of different stacking aren't told apart.", "search": "The learned potential PET-MAD began 18 scans and 40 guesses with the bonds half made, and refined the lowest, which it also tried at 24 other places. Another learned potential climbed from 32 copies of the lowest tops. DFT tried 3 of the lowest paths, and a lower one may exist. Moves between sites and conformers are taken to be faster than the step. One calculator jumped between all these structures, which is the likely cause of any warning on its trajectory's energy.", "known_errors": ["Against 15 barriers of small molecules on Ru, Rh, Ir and NiAl, derived from measurements (three are those of functionals that match molecular beams, one of them RPBE), the mean absolute error was 0.41 eV (46% of the mean size) in rev-vdW-DF2, 0.50 (55%) in r²SCAN+rVV10, 0.35 (39%) in optB88-vdW and 0.16 (18%) in RPBE. On average rev-vdW-DF2 put the 7 from the gas 0.56 eV (77%) too low, the 5 splittings on the surface 0.29 eV (31%) too low and the 3 recombinations 0.28 eV (22%) too high. In rev-vdW-DF2, 29 differences between them of over 0.2 eV (0.87 on average) were 58% off, and 86% had the right sign. So rev-vdW-DF2 missed our pass mark (0.2 eV and 25%, with differences under 50% off and 85% right in sign). RPBE met it. Trends between faces are barely tested. No measured case had a halogen, a precursor or a large ligand, or was on Mo or a silicide.", "In all 26 whole reactions that were checked against tabulated enthalpies (of metal halides, carbonyls and RuO₄), all four methods put the way from the gaseous precursor to the film too far uphill, by a mean 1.6 to 1.9 eV a molecule (47% to 57% of the mean size). Their spread doesn't show this error, and how it's shared among the steps is unknown.", "A random 162 steps were searched again on PET-MAD alone, about three times as hard and from another seed. In rev-vdW-DF2 its top was over 0.1 eV lower (about 14% of a typical barrier) in 24, and that much higher in 11. Only 10 of the lower ones were converged saddles that lead to the products, and those were at most 0.5 eV lower.", "As a test of the program alone, VASP made r²SCAN+rVV10 single points on the same structures for 1099 steps of smaller fragments without spin. Its barriers differed from our DFT code's by a mean 0.004 eV (0.6% of their mean size), and by at most 0.03."], "outcome": "The top is a saddle that was converged on DFT's forces, with a negative curvature along its mode. DFT relaxations from its two sides gave the structures before and after it. Those could stop at 0.05 eV/Å, so either may be a shelf and no true minimum. The Al–I distance is already 3.50 Å in the minimum before this saddle, which is past what counts as a bond. ", "top_above_the_reactants_eV": {"rev-vdW-DF2": -0.02, "r²SCAN+rVV10": 0.01, "optB88-vdW": -0.04, "RPBE": -0.05, "range": "0.06 eV, of values near zero (0.05 eV without RPBE)"}, "reaction_energy_eV": {"rev-vdW-DF2": -0.3, "r²SCAN+rVV10": -0.31, "optB88-vdW": -0.31, "RPBE": -0.35, "range": "0.05 eV, 16% of their mean size (0.01 eV without RPBE)", "signs": "agree"}, "rates": {"about": "By transition-state theory, at kT/h over the highest in free energy of the top and the two sides, with no tunnelling, diffusion or count of equivalent paths. Where two fragments meet, a constant is per site, and is to be multiplied by both coverages. The adsorbate's atoms vibrate harmonically on a rigid slab, with imaginary modes and those under 50 cm⁻¹ raised to that, which understates the entropy of what is loosely bound.", "°C": [200, 300, 400], "forward": {"rev-vdW-DF2_zero_point_change_to_the_top_eV": -0.01, "rev-vdW-DF2_prefactor_over_the_top_at_300_°C_per_s": "3.7e+12", "log10_rate_constant_per_s": {"rev-vdW-DF2": [12.9, 12.8, 12.8], "r²SCAN+rVV10": [12.6, 12.6, 12.6], "optB88-vdW": [13.0, 13.0, 12.9], "RPBE": [13.0, 13.0, 13.0], "range": [0.4, 0.4, 0.4], "range_without_RPBE": [0.4, 0.4, 0.3]}}, "backward": {"rev-vdW-DF2_zero_point_change_to_the_top_eV": -0.01, "rev-vdW-DF2_prefactor_over_the_top_at_300_°C_per_s": "2.0e+12", "log10_rate_constant_per_s": {"rev-vdW-DF2": [9.3, 9.9, 10.2], "r²SCAN+rVV10": [8.9, 9.5, 9.9], "optB88-vdW": [9.4, 10.0, 10.3], "RPBE": [8.9, 9.6, 10.0], "range": [0.5, 0.5, 0.4], "range_without_RPBE": [0.5, 0.5, 0.4]}}}, "in_rev-vdW-DF2": {"apart": {"Al(CH3)I*": "Al to 3 Mo; I to 3 Mo", "Al(CH3)*": "Al to 4 Mo", "I*": "I to 3 Mo"}, "along_the_path": {"before": {"eV_against_the_top_on_the_structures_mesh": -0.24, "parting_Al1–I6_Å": 3.5, "bonded": "Al to 4 Mo; I to 3 Mo"}, "top": {"eV_against_the_top_on_the_structures_mesh": 0.0, "parting_Al1–I6_Å": 4.4, "bonded": "Al to 3 Mo; I to 3 Mo"}, "after": {"eV_against_the_top_on_the_structures_mesh": -0.27, "parting_Al1–I6_Å": 5.54, "bonded": "Al to 4 Mo; I to 3 Mo"}}, "at_the_top": {"bonds_to_the_slab_Å": {"Al1–Mo(s)": [2.63, 2.63, 3.3], "I6–Mo(s)": [2.82, 2.85, 2.86]}, "own_bonds_Å": {"Al1–C2": 1.96, "C2–H3": 1.1, "C2–H4": 1.1, "C2–H5": 1.1}, "bader_charge_e": 0.07, "bader_charges_e": {"Al1": 1.18, "C2": -0.73, "H3": 0.01, "H4": 0.01, "H5": 0.01, "I6": -0.4}, "work_function_eV": {"clean": 4.84, "with_it": 4.5}, "d_band_centre_of_the_bonded_atoms_when_clean_eV": -0.21, "largest_move_of_a_slab_atom_Å": 0.11, "wavenumbers_cm-1": "69i 24 64 69 69 89 116 124 228 617 622 633 1159 1391 1394 2936 3013 3020", "structure_Å": "Al1 0.00 0.00 2.17; C2 0.05 0.05 4.13; H3 1.08 0.24 4.48; H4 -0.60 0.84 4.53; H5 -0.27 -0.92 4.56; I6 3.79 2.23 2.32; Mo(s) -2.20 -1.23 0.04; Mo(s) 0.52 -1.34 -0.03; Mo(s) -0.41 1.37 -0.03; Mo(s) 2.27 1.29 0.08; Mo(s) 5.13 1.24 0.04; Mo(s) 4.10 3.91 0.03"}}, "notes": ["In optB88-vdW, RPBE the top lies below the reactants or the products, so the barrier is only the rise to the higher of those."], "doubts": ["Some of these results are doubtful; see the notes after them."], "notes_on_the_results": {"doubts": ["Al(CH3)I* has a pose 0.29 eV lower in rev-vdW-DF2 that counts as broken, though its Al–I distance is only 3.50 Å, so its energy depends on where a bond is taken to end."]}, "run_times": ["a search for a fragment's poses with the learned potential PET-MAD (70 atoms): 623 s on 16 vCPUs (Intel Xeon).", "a search for a step's saddles with the learned potential PET-MAD (70 atoms): 693 s on 16 vCPUs (AMD EPYC).", "rev-vdW-DF2 search for a saddle and its ends in our DFT code, with the learned potential PET-MAD choosing the steps, 6 runs (70 atoms): 223 to 2,673 s each on 16 vCPUs (AMD EPYC, Intel Xeon).", "rev-vdW-DF2 relaxation of a slab in our DFT code (64 atoms): 29 s on 16 vCPUs (AMD EPYC).", "rev-vdW-DF2 single point on a slab in our DFT code, with a search for lower electronic states, 3 runs (64 to 70 atoms): 20 to 484 s each on 16 vCPUs (AMD EPYC, Intel Xeon).", "r²SCAN+rVV10 single point on a slab in our DFT code, with a search for lower electronic states, 2 runs (64 to 70 atoms): 166 to 297 s each on 16 vCPUs (AMD EPYC, Intel Xeon).", "optB88-vdW single point on a slab in our DFT code, with a search for lower electronic states, 2 runs (64 to 70 atoms): 41 to 57 s each on 16 vCPUs (AMD EPYC).", "RPBE single point on a slab in our DFT code, with a search for lower electronic states, 2 runs (64 to 70 atoms): 45 to 93 s each on 16 vCPUs (AMD EPYC, Intel Xeon).", "searches for saddles and their ends with a learned potential, and not DFT (70 atoms): 10 s on one shared H100.", "rev-vdW-DF2 force constants of an adsorbate by finite differences in our DFT code (70 atoms): 543 s on 16 vCPUs (AMD EPYC)."]}